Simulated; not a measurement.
{"formula": "La3Ga4Ge", "space_group": "I4/mcm", "property": "relaxed structure and formation energy", "method": {"name": "r²SCAN", "program": "dft", "known_error": "On alloys and other crystals with few anions or none in our tests, it missed measured formation enthalpies by 0.05 eV per atom and volumes by 1.5% on average. Its competing phases and elements may have used any of our builds. Put on one zero, their energies agreed within 0.13 meV per atom in nine of ten, but about one magnetic run in fifty ended in another state."}, "notes": ["A learned potential took the relaxation's first steps, and DFT finished it. No distortion of lower symmetry was looked for, except any that an order of spins or orbitals brings, so the crystal may be unstable against one.", "The hull is built from a list of measured and predicted phases of these elements, in the same method. Most of those were relaxed by a learned potential and then loosely by DFT, which in a few left the potential's cell as it was.", "The states at the Fermi level are averaged over about 0.1 eV.", "A label such as La1 counts that element's sites, in the structure's order.", "The formation energy is relative to double hcp La, α-Ga and diamond Ge.", "Our list of phases has no other structure of this formula, so none was compared."], "structure": {"cell": {"a": 8.236, "c": 11.733}, "sites": [["La", "4a", 0, 0, 0.25], ["La", "8h", 0.1617, 0.6617, 0], ["Ga", "16l", 0.1419, 0.6419, 0.2983], ["Ge", "4c", 0, 0, 0]], "relaxed_in": "r²SCAN", "before_relaxation": {"source": "a guess, made by putting other elements into another crystal's structure, and relaxing or resizing it with learned potentials", "space_group": "I4/mcm", "cell": {"a": 8.258, "c": 11.747}, "sites": [["La", "4a", 0, 0, 0.25], ["La", "8h", 0.1655, 0.6655, 0], ["Ga", "16l", 0.1408, 0.6408, 0.3], ["Ge", "4c", 0, 0, 0]]}}, "values": {"formation_energy_eV_per_atom": -0.762, "energy_above_hull_meV_per_atom": 94, "cohesive_energy_eV_per_atom": 4.14, "band_gap_eV": 0.0, "states_at_fermi_level_per_eV_per_atom": 0.53, "unenhanced_sommerfeld_coefficient_mJ_per_K2_per_mol_of_atoms": 1.26, "density_g_per_cm3": 6.41, "volume_Å3_per_atom": 24.87, "magnetic_order": "none", "dimensions_of_bonding": 3, "is_polar": false, "nearest_neighbours_Å": {"Ga–Ga": 2.6, "La–Ge": 2.93}, "neighbours": {"La1": "2 Ge at 2.93 Å and 8 Ga at 3.22 Å", "La2": "2 Ge at 3.09 Å, 8 Ga (2 at 3.29, 4 at 3.45 and 2 at 3.51 Å) and 1 La at 3.77 Å", "Ga": "3 Ga (2 at 2.60 and 1 at 2.76 Å) and 6 La at 3.22 to 3.51 Å [1 more Ga at 3.31 Å]", "Ge": "6 La (2 at 2.93 and 4 at 3.09 Å) [octahedron]"}, "shortest_distances_of_other_pairs_Å": {"Ga–Ge": 3.96}, "lowest_mixture_of_other_formulas": [{"formula": "LaGa2", "space_group": "P6/mmm", "share_of_atoms": 0.525, "formation_energy_eV_per_atom": -0.819, "structure_is_from": "the Materials Project"}, {"formula": "La2Ga3Ge", "space_group": "Pmm2", "share_of_atoms": 0.3, "formation_energy_eV_per_atom": -0.85, "structure_is_from": "Alexandria"}, {"formula": "La4Ge3", "space_group": "I-43d", "share_of_atoms": 0.175, "formation_energy_eV_per_atom": -0.974, "structure_is_by_analogy": true}], "energy_above_that_mixture_meV_per_atom": 94}, "notes_on_the_results": {"notes": ["The relaxed crystal is itself among the listed phases, one built by analogy with a form of La₃In₄Ge.", "No lower state came from starting with parallel spins."]}, "run_times": {"relaxation_and_ground_state": ["The learned potential PET-MAD, first guess at the structure, which DFT may not use (16 atoms): 11 s on 4 vCPUs (AMD EPYC).", "r²SCAN single point, 5 runs (16 atoms): from 16 s (75 k-points, light settings) to 38 s (6×6×6 k-mesh) on 4 vCPUs (Intel Xeon), summing to 2.5 min.", "r²SCAN relaxation (16 atoms, 5×5×5 k-mesh, 5 steps): 12 s on 16 vCPUs (AMD EPYC).", "r²SCAN single point with band energies (16 atoms, 5×5×5 k-mesh, bands at 59 k-points): 21 s on 16 vCPUs (Intel Xeon).", "Together these used 19 vCPU-minutes."]}}